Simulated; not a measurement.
{"formula": "Na2Cu4S3", "space_group": "C2/m", "property": "point defect", "of": {"defect": "interstitial H"}, "method": {"name": "r²SCAN supercell at one k-point, searched from several starting structures in PBEsol, corrected for its size, and set against HSE06's band edges", "program": "VASP 6.6.1, with our DFT code for the band edges and the permittivity, and pydefect 0.10.1 for the correction", "known_error": "Hydrogen's levels were 0.07 eV from measured ones on average in eight semiconductors; formation energies were 0.5 eV off for Schottky and Frenkel pairs, nearly all in halides, and a like calculation of neutral oxygen vacancies was 0.8 eV off."}, "notes": ["H₂ is taken as no richer than at 1000 K and 1 bar, and all else is at 0 K. Steam and hydrogen's other gaseous compounds are counted only as solids at 0 K, so in a crystal that hydrogen reduces easily the true formation energy is higher.", "The remaining notes are on the crystal's structure and ground state.", "r²SCAN puts Cu's and Ag's filled d levels too high, so such a compound's gap is typically 0.6 to 1.1 eV too narrow, and can close."], "caution": "Some of these results are doubtful; see the notes after them.", "structure": {"cell": {"a": 15.959, "b": 3.798, "c": 10.198, "beta": 107.92}, "sites": [["Na", "4i", 0.1688, 0, 0.3423], ["Na", "4i", 0.3122, 0, 0.1573], ["Cu", "4i", 0.0896, 0, 0.0079], ["Cu", "4i", 0.0863, 0, 0.5869], ["Cu", "4i", 0.475, 0, 0.8676], ["Cu", "4i", 0.4843, 0, 0.6178], ["S", "4i", 0.0282, 0, 0.7722], ["S", "4i", 0.3355, 0, 0.8859], ["S", "4i", 0.3509, 0, 0.4554]], "relaxed_in": "r²SCAN", "starting_structure": "a measured one from the Crystallography Open Database"}, "values": {"host_band_gap_eV": 0.78, "stable_charges": [1, -1], "transition_levels": [{"charges": "+1/-1", "above_valence_band_eV": 0.23, "below_conduction_band_eV": 0.55}], "formation_energy_with_fermi_level_at_valence_band_top_eV": {"+1": 1.35, "-1": 1.8}, "formation_energy_with_fermi_level_in_mid_gap_eV": 1.42, "growth_for_these_energies": {"favours_the_defect": "most", "chemical_potentials_from_elements_at_0_K_eV": {"H": -0.71}, "in_equilibrium_with": ["H₂ gas at 1000 K and 1 bar"]}}, "ground_state": {"method": "r²SCAN", "program": "our DFT code", "energy_above_hull_meV_per_atom": 19, "magnetic_order": "none"}, "notes_on_the_results": {"notes": ["Charges from +1 to −1 were calculated, in a supercell of 54 atoms whose images lie 9.8 Å apart. There, at one mean-value k-point, away from Γ, VASP relaxed twelve defect structures with PBEsol, and then, with r²SCAN, the best at each charge that the defect held. A relaxation stops, often at its first step in the second functional, once it is predicted to gain under 4 meV more in the first or 8 meV in the second, and that gain is counted. One that runs out of steps may have up to 50 meV left. The size correction (after Kumagai and Oba) uses a static permittivity of 10.3 to 16.0 by axis, from our DFT code's perturbation theory with r²SCAN. That functional gives this crystal a direct gap of only 0.13 eV, so the permittivity is a rough one, from a coarse k-mesh that avoids the points of high symmetry.", "Aligned by the mean electrostatic potential, HSE06's valence-band top lies 0.61 eV below r²SCAN's, and its conduction-band bottom 0.03 eV above r²SCAN's, whose gap is 0.14 eV with the supercell's settings. Unless it is said below, a deep level stays put while those edges move, so its depth changes by that edge's shift.", "The level (+1/−1) takes more than one electron at once (negative U), and there the charge 0 lies 0.19 eV higher by a hydrogen-like estimate.", "At a charge of +1, it has 1 S at 1.38 Å. At a charge of −1, it has 4 Cu at 1.66 to 1.74 Å.", "The level (+1/−1) lies inside r²SCAN's own valence band, and would leave the gap if it moved with that edge to HSE06's. Only its likeliest places were calculated, so a lower one may have been missed. Only the nearest neighbours are listed, so longer bonds may be left out."]}, "run_times": {"this_property": ["Our DFT code, r²SCAN single point (18 atoms, 36 k-points): 15 s on 4 vCPUs (AMD EPYC).", "Our DFT code, HSE06 single point, 2 runs (18 atoms, 60 k-points): 3.0 to 3.8 min each on 16 vCPUs (AMD EPYC).", "Our DFT code, HSE06 single point with band energies (18 atoms, 60 k-points, bands at 5 k-points): 6.9 min on 16 vCPUs (AMD EPYC).", "Our DFT code, r²SCAN single point with band energies (18 atoms, 60 k-points, bands at 4 k-points): 18 s on 4 vCPUs (AMD EPYC).", "Our DFT code, r²SCAN DFPT permittivity and Born charges with their ground state (18 atoms, 36 k-points): 5.8 min on 16 vCPUs (AMD EPYC).", "Our DFT code, r²SCAN DFPT Γ-point phonons with their ground state (18 atoms, 36 k-points): 30 min on 16 vCPUs (AMD EPYC).", "pydefect, finite-size charge corrections, 12 runs: 2 to 3 s each on 4 vCPUs (AMD EPYC), summing to 33 s.", "Its runs, timed or not, include those on the perfect crystal, and any on an element, but not those behind its hull of competing phases."]}}